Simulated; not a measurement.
{"series": "A molecule breaks one of a surface atom's bonds (the etchant: HF; the proton's relay: none; the surface: Si(100)-(2×1), with one F on each dimer atom; the site: 1; the bond: to *Si (a back bond); the atom's end groups: F₂; the atom's bonds to the solid: 2; the earlier steps: 1 × F₂)", "what_changes": "the reacting element", "about": "These values are gathered from the members' own records, and the series may have further members that aren't given here. A pair of members is compared in the methods that have both. The methods disagree on it if two put it in opposite orders, each by more than any stated margin, and it's otherwise too close to tell if one is within that margin. Signs are counted likewise. A percentage is null where the mean size is within the margin. Agreement between methods doesn't show that they're right.", "quantities": [{"quantity": "the barrier from the lowest earlier minimum on the surface to the saddle, in eV", "methods_and_checks": ["Plane-wave PAW DFT on slabs in the DFT code, with no zero-point terms. A learned potential proposed the structures, r²SCAN+rVV10 converged them, and any other method is a single point on those. Where 17 saddles from the same search were set against experiments, mostly for small molecules on silicon and metals, r²SCAN+rVV10's energy from the gas was off by 0.38 eV on average (70% of their mean size), and too low in 16. Against seven measured activation energies of eliminations from silanes, halodisilanes and germanes in the gas, r²SCAN+rVV10 with zero-point terms was off by 0.18 eV on average (8%), and missed our mark on the changes between like reactions (0.28 eV off, or about 100% of their mean size). On those molecules ωB97M-V (7%) and CCSD(T) (5%) met our marks. The highest step of one atom's removal didn't predict the measured activation energies of eight whole etches of Si and SiO₂, and missed our mark. Three of those, all by halogens or their atoms, had a stage for which no path to a stable product was found, and the other five were off by 0.8 eV on average (about 80%). RPBE has no dispersion term, so can put a state that dispersion binds, as it does a large adsorbed molecule, far too high. The methods' agreement is therefore also counted without it. A value “on a cluster” is a hybrid's on the slab, corrected to the named method on a cluster that is cut from it, and so isn't independent of that hybrid's."], "members": [{"member": "Ge", "r²SCAN+rVV10": 1.73, "CCSD(T) on a cluster": 2.19, "HSE06-D3(BJ)": 1.91, "rev-vdW-DF2": 1.69, "RPBE": 1.67, "ωB97M-V": 2.09}, {"member": "Si", "r²SCAN+rVV10": 1.38, "CCSD(T) on a cluster": 1.76, "HSE06-D3(BJ)": 1.53, "rev-vdW-DF2": 1.37, "RPBE": 1.39, "ωB97M-V": 1.64}], "agreement": {"margin": 0.03, "all methods but CCSD(T) on a cluster and RPBE": {"on_each_member's_sign": {"agree": 2, "disagree": 0}, "on_each_pair's_order": {"agree": 1, "disagree": 0}}, "all methods": {"on_each_member's_sign": {"agree": 2, "disagree": 0}, "on_each_pair's_order": {"agree": 1, "disagree": 0}}, "HSE06-D3(BJ) against r²SCAN+rVV10": {"on_each_member's_sign": {"agree": 2, "disagree": 0}, "on_each_pair's_order": {"agree": 1, "disagree": 0}, "mean_difference": 0.165, "mean_absolute_difference_as_percent_of_the_mean_size": 10.6, "mean_absolute_difference_in_changes_between_members_as_percent_of_their_mean_size": 8.6}, "rev-vdW-DF2 against r²SCAN+rVV10": {"on_each_member's_sign": {"agree": 2, "disagree": 0}, "on_each_pair's_order": {"agree": 1, "disagree": 0}, "mean_difference": -0.025, "mean_absolute_difference_as_percent_of_the_mean_size": 1.6, "mean_absolute_difference_in_changes_between_members_as_percent_of_their_mean_size": 8.6}, "ωB97M-V against r²SCAN+rVV10": {"on_each_member's_sign": {"agree": 2, "disagree": 0}, "on_each_pair's_order": {"agree": 1, "disagree": 0}, "mean_difference": 0.31, "mean_absolute_difference_as_percent_of_the_mean_size": 19.9, "mean_absolute_difference_in_changes_between_members_as_percent_of_their_mean_size": 28.6}, "CCSD(T) on a cluster against r²SCAN+rVV10": {"on_each_member's_sign": {"agree": 2, "disagree": 0}, "on_each_pair's_order": {"agree": 1, "disagree": 0}, "mean_difference": 0.42, "mean_absolute_difference_as_percent_of_the_mean_size": 27.0, "mean_absolute_difference_in_changes_between_members_as_percent_of_their_mean_size": 22.9}, "RPBE against r²SCAN+rVV10": {"on_each_member's_sign": {"agree": 2, "disagree": 0}, "on_each_pair's_order": {"agree": 1, "disagree": 0}, "mean_difference": -0.025, "mean_absolute_difference_as_percent_of_the_mean_size": 2.3, "mean_absolute_difference_in_changes_between_members_as_percent_of_their_mean_size": 20.0}}}, {"quantity": "the largest rise on the whole way from the reactants to the products, any desorption included, in eV", "methods_and_checks": ["Plane-wave PAW DFT on slabs in the DFT code, with no zero-point terms. A learned potential proposed the structures, r²SCAN+rVV10 converged them, and any other method is a single point on those. Where 17 saddles from the same search were set against experiments, mostly for small molecules on silicon and metals, r²SCAN+rVV10's energy from the gas was off by 0.38 eV on average (70% of their mean size), and too low in 16. Against seven measured activation energies of eliminations from silanes, halodisilanes and germanes in the gas, r²SCAN+rVV10 with zero-point terms was off by 0.18 eV on average (8%), and missed our mark on the changes between like reactions (0.28 eV off, or about 100% of their mean size). On those molecules ωB97M-V (7%) and CCSD(T) (5%) met our marks. The highest step of one atom's removal didn't predict the measured activation energies of eight whole etches of Si and SiO₂, and missed our mark. Three of those, all by halogens or their atoms, had a stage for which no path to a stable product was found, and the other five were off by 0.8 eV on average (about 80%). RPBE has no dispersion term, so can put a state that dispersion binds, as it does a large adsorbed molecule, far too high. The methods' agreement is therefore also counted without it. A value “on a cluster” is a hybrid's on the slab, corrected to the named method on a cluster that is cut from it, and so isn't independent of that hybrid's."], "members": [{"member": "Ge", "r²SCAN+rVV10": 1.73, "CCSD(T) on a cluster": 2.19, "HSE06-D3(BJ)": 1.91, "rev-vdW-DF2": 1.69, "RPBE": 1.75, "ωB97M-V": 2.09}, {"member": "Si", "r²SCAN+rVV10": 1.38, "CCSD(T) on a cluster": 1.76, "HSE06-D3(BJ)": 1.53, "rev-vdW-DF2": 1.37, "RPBE": 1.46, "ωB97M-V": 1.64}], "agreement": {"margin": 0.03, "all methods but CCSD(T) on a cluster and RPBE": {"on_each_member's_sign": {"agree": 2, "disagree": 0}, "on_each_pair's_order": {"agree": 1, "disagree": 0}}, "all methods": {"on_each_member's_sign": {"agree": 2, "disagree": 0}, "on_each_pair's_order": {"agree": 1, "disagree": 0}}, "HSE06-D3(BJ) against r²SCAN+rVV10": {"on_each_member's_sign": {"agree": 2, "disagree": 0}, "on_each_pair's_order": {"agree": 1, "disagree": 0}, "mean_difference": 0.165, "mean_absolute_difference_as_percent_of_the_mean_size": 10.6, "mean_absolute_difference_in_changes_between_members_as_percent_of_their_mean_size": 8.6}, "rev-vdW-DF2 against r²SCAN+rVV10": {"on_each_member's_sign": {"agree": 2, "disagree": 0}, "on_each_pair's_order": {"agree": 1, "disagree": 0}, "mean_difference": -0.025, "mean_absolute_difference_as_percent_of_the_mean_size": 1.6, "mean_absolute_difference_in_changes_between_members_as_percent_of_their_mean_size": 8.6}, "ωB97M-V against r²SCAN+rVV10": {"on_each_member's_sign": {"agree": 2, "disagree": 0}, "on_each_pair's_order": {"agree": 1, "disagree": 0}, "mean_difference": 0.31, "mean_absolute_difference_as_percent_of_the_mean_size": 19.9, "mean_absolute_difference_in_changes_between_members_as_percent_of_their_mean_size": 28.6}, "CCSD(T) on a cluster against r²SCAN+rVV10": {"on_each_member's_sign": {"agree": 2, "disagree": 0}, "on_each_pair's_order": {"agree": 1, "disagree": 0}, "mean_difference": 0.42, "mean_absolute_difference_as_percent_of_the_mean_size": 27.0, "mean_absolute_difference_in_changes_between_members_as_percent_of_their_mean_size": 22.9}, "RPBE against r²SCAN+rVV10": {"on_each_member's_sign": {"agree": 2, "disagree": 0}, "on_each_pair's_order": {"agree": 1, "disagree": 0}, "mean_difference": 0.05, "mean_absolute_difference_as_percent_of_the_mean_size": 3.2, "mean_absolute_difference_in_changes_between_members_as_percent_of_their_mean_size": 17.1}}}, {"quantity": "the saddle's energy from the gas, in eV", "methods_and_checks": ["Plane-wave PAW DFT on slabs in the DFT code, with no zero-point terms. A learned potential proposed the structures, r²SCAN+rVV10 converged them, and any other method is a single point on those. Where 17 saddles from the same search were set against experiments, mostly for small molecules on silicon and metals, r²SCAN+rVV10's energy from the gas was off by 0.38 eV on average (70% of their mean size), and too low in 16. Against seven measured activation energies of eliminations from silanes, halodisilanes and germanes in the gas, r²SCAN+rVV10 with zero-point terms was off by 0.18 eV on average (8%), and missed our mark on the changes between like reactions (0.28 eV off, or about 100% of their mean size). On those molecules ωB97M-V (7%) and CCSD(T) (5%) met our marks. The highest step of one atom's removal didn't predict the measured activation energies of eight whole etches of Si and SiO₂, and missed our mark. Three of those, all by halogens or their atoms, had a stage for which no path to a stable product was found, and the other five were off by 0.8 eV on average (about 80%). RPBE has no dispersion term, so can put a state that dispersion binds, as it does a large adsorbed molecule, far too high. The methods' agreement is therefore also counted without it. A value “on a cluster” is a hybrid's on the slab, corrected to the named method on a cluster that is cut from it, and so isn't independent of that hybrid's."], "members": [{"member": "Ge", "r²SCAN+rVV10": 1.34, "CCSD(T) on a cluster": 1.85, "HSE06-D3(BJ)": 1.65, "rev-vdW-DF2": 1.4, "RPBE": 1.75, "ωB97M-V": 1.7}, {"member": "Si", "r²SCAN+rVV10": 1.01, "CCSD(T) on a cluster": 1.44, "HSE06-D3(BJ)": 1.28, "rev-vdW-DF2": 1.09, "RPBE": 1.46, "ωB97M-V": 1.29}], "agreement": {"margin": 0.03, "all methods but CCSD(T) on a cluster and RPBE": {"on_each_member's_sign": {"agree": 2, "disagree": 0}, "on_each_pair's_order": {"agree": 1, "disagree": 0}}, "all methods": {"on_each_member's_sign": {"agree": 2, "disagree": 0}, "on_each_pair's_order": {"agree": 1, "disagree": 0}}, "HSE06-D3(BJ) against r²SCAN+rVV10": {"on_each_member's_sign": {"agree": 2, "disagree": 0}, "on_each_pair's_order": {"agree": 1, "disagree": 0}, "mean_difference": 0.29, "mean_absolute_difference_as_percent_of_the_mean_size": 24.7, "mean_absolute_difference_in_changes_between_members_as_percent_of_their_mean_size": 12.1}, "rev-vdW-DF2 against r²SCAN+rVV10": {"on_each_member's_sign": {"agree": 2, "disagree": 0}, "on_each_pair's_order": {"agree": 1, "disagree": 0}, "mean_difference": 0.07, "mean_absolute_difference_as_percent_of_the_mean_size": 6.0, "mean_absolute_difference_in_changes_between_members_as_percent_of_their_mean_size": 6.1}, "ωB97M-V against r²SCAN+rVV10": {"on_each_member's_sign": {"agree": 2, "disagree": 0}, "on_each_pair's_order": {"agree": 1, "disagree": 0}, "mean_difference": 0.32, "mean_absolute_difference_as_percent_of_the_mean_size": 27.2, "mean_absolute_difference_in_changes_between_members_as_percent_of_their_mean_size": 24.2}, "CCSD(T) on a cluster against r²SCAN+rVV10": {"on_each_member's_sign": {"agree": 2, "disagree": 0}, "on_each_pair's_order": {"agree": 1, "disagree": 0}, "mean_difference": 0.47, "mean_absolute_difference_as_percent_of_the_mean_size": 40.0, "mean_absolute_difference_in_changes_between_members_as_percent_of_their_mean_size": 24.2}, "RPBE against r²SCAN+rVV10": {"on_each_member's_sign": {"agree": 2, "disagree": 0}, "on_each_pair's_order": {"agree": 1, "disagree": 0}, "mean_difference": 0.43, "mean_absolute_difference_as_percent_of_the_mean_size": 36.6, "mean_absolute_difference_in_changes_between_members_as_percent_of_their_mean_size": 12.1}}}, {"quantity": "the adsorption energy, in eV", "methods_and_checks": ["Plane-wave PAW DFT on slabs in the DFT code, with no zero-point terms. A learned potential proposed the structures, r²SCAN+rVV10 converged them, and any other method is a single point on those. Where 17 saddles from the same search were set against experiments, mostly for small molecules on silicon and metals, r²SCAN+rVV10's energy from the gas was off by 0.38 eV on average (70% of their mean size), and too low in 16. Against seven measured activation energies of eliminations from silanes, halodisilanes and germanes in the gas, r²SCAN+rVV10 with zero-point terms was off by 0.18 eV on average (8%), and missed our mark on the changes between like reactions (0.28 eV off, or about 100% of their mean size). On those molecules ωB97M-V (7%) and CCSD(T) (5%) met our marks. The highest step of one atom's removal didn't predict the measured activation energies of eight whole etches of Si and SiO₂, and missed our mark. Three of those, all by halogens or their atoms, had a stage for which no path to a stable product was found, and the other five were off by 0.8 eV on average (about 80%). RPBE has no dispersion term, so can put a state that dispersion binds, as it does a large adsorbed molecule, far too high. The methods' agreement is therefore also counted without it. A value “on a cluster” is a hybrid's on the slab, corrected to the named method on a cluster that is cut from it, and so isn't independent of that hybrid's."], "members": [{"member": "Ge", "r²SCAN+rVV10": -0.39, "CCSD(T) on a cluster": -0.34, "HSE06-D3(BJ)": -0.27, "rev-vdW-DF2": -0.29, "RPBE": 0.08, "ωB97M-V": -0.38}, {"member": "Si", "r²SCAN+rVV10": -0.37, "CCSD(T) on a cluster": -0.32, "HSE06-D3(BJ)": -0.26, "rev-vdW-DF2": -0.28, "RPBE": 0.08, "ωB97M-V": -0.36}], "agreement": {"margin": 0.03, "all methods but CCSD(T) on a cluster and RPBE": {"on_each_member's_sign": {"agree": 2, "disagree": 0}, "on_each_pair's_order": {"agree": 0, "disagree": 0, "too_close_to_tell": 1}}, "all methods": {"on_each_member's_sign": {"agree": 0, "disagree": 2}, "on_each_pair's_order": {"agree": 0, "disagree": 0, "too_close_to_tell": 1}}, "HSE06-D3(BJ) against r²SCAN+rVV10": {"on_each_member's_sign": {"agree": 2, "disagree": 0}, "on_each_pair's_order": {"agree": 0, "disagree": 0, "too_close_to_tell": 1}, "mean_difference": 0.115, "mean_absolute_difference_as_percent_of_the_mean_size": 30.3, "mean_absolute_difference_in_changes_between_members_as_percent_of_their_mean_size": null}, "rev-vdW-DF2 against r²SCAN+rVV10": {"on_each_member's_sign": {"agree": 2, "disagree": 0}, "on_each_pair's_order": {"agree": 0, "disagree": 0, "too_close_to_tell": 1}, "mean_difference": 0.095, "mean_absolute_difference_as_percent_of_the_mean_size": 25.0, "mean_absolute_difference_in_changes_between_members_as_percent_of_their_mean_size": null}, "ωB97M-V against r²SCAN+rVV10": {"on_each_member's_sign": {"agree": 2, "disagree": 0}, "on_each_pair's_order": {"agree": 0, "disagree": 0, "too_close_to_tell": 1}, "mean_difference": 0.01, "mean_absolute_difference_as_percent_of_the_mean_size": 2.6, "mean_absolute_difference_in_changes_between_members_as_percent_of_their_mean_size": null}, "CCSD(T) on a cluster against r²SCAN+rVV10": {"on_each_member's_sign": {"agree": 2, "disagree": 0}, "on_each_pair's_order": {"agree": 0, "disagree": 0, "too_close_to_tell": 1}, "mean_difference": 0.05, "mean_absolute_difference_as_percent_of_the_mean_size": 13.2, "mean_absolute_difference_in_changes_between_members_as_percent_of_their_mean_size": null}, "RPBE against r²SCAN+rVV10": {"on_each_member's_sign": {"agree": 0, "disagree": 2}, "on_each_pair's_order": {"agree": 0, "disagree": 0, "too_close_to_tell": 1}, "mean_difference": 0.46, "mean_absolute_difference_as_percent_of_the_mean_size": 121.1, "mean_absolute_difference_in_changes_between_members_as_percent_of_their_mean_size": null}}}, {"quantity": "the reaction energy, in eV", "methods_and_checks": ["Plane-wave PAW DFT on slabs in the DFT code, with no zero-point terms. A learned potential proposed the structures, r²SCAN+rVV10 converged them, and any other method is a single point on those. Where 17 saddles from the same search were set against experiments, mostly for small molecules on silicon and metals, r²SCAN+rVV10's energy from the gas was off by 0.38 eV on average (70% of their mean size), and too low in 16. Against seven measured activation energies of eliminations from silanes, halodisilanes and germanes in the gas, r²SCAN+rVV10 with zero-point terms was off by 0.18 eV on average (8%), and missed our mark on the changes between like reactions (0.28 eV off, or about 100% of their mean size). On those molecules ωB97M-V (7%) and CCSD(T) (5%) met our marks. The highest step of one atom's removal didn't predict the measured activation energies of eight whole etches of Si and SiO₂, and missed our mark. Three of those, all by halogens or their atoms, had a stage for which no path to a stable product was found, and the other five were off by 0.8 eV on average (about 80%). RPBE has no dispersion term, so can put a state that dispersion binds, as it does a large adsorbed molecule, far too high. The methods' agreement is therefore also counted without it. A value “on a cluster” is a hybrid's on the slab, corrected to the named method on a cluster that is cut from it, and so isn't independent of that hybrid's."], "members": [{"member": "Ge", "r²SCAN+rVV10": -0.31, "CCSD(T) on a cluster": -0.22, "HSE06-D3(BJ)": -0.06, "rev-vdW-DF2": -0.17, "RPBE": 0.18, "ωB97M-V": -0.3}, {"member": "Si", "r²SCAN+rVV10": -1.34, "CCSD(T) on a cluster": -1.31, "HSE06-D3(BJ)": -1.08, "rev-vdW-DF2": -1.15, "RPBE": -0.76, "ωB97M-V": -1.36}], "agreement": {"margin": 0.03, "all methods but CCSD(T) on a cluster and RPBE": {"on_each_member's_sign": {"agree": 2, "disagree": 0}, "on_each_pair's_order": {"agree": 1, "disagree": 0}}, "all methods": {"on_each_member's_sign": {"agree": 1, "disagree": 1}, "on_each_pair's_order": {"agree": 1, "disagree": 0}}, "HSE06-D3(BJ) against r²SCAN+rVV10": {"on_each_member's_sign": {"agree": 2, "disagree": 0}, "on_each_pair's_order": {"agree": 1, "disagree": 0}, "mean_difference": 0.255, "mean_absolute_difference_as_percent_of_the_mean_size": 30.9, "mean_absolute_difference_in_changes_between_members_as_percent_of_their_mean_size": 1.0}, "rev-vdW-DF2 against r²SCAN+rVV10": {"on_each_member's_sign": {"agree": 2, "disagree": 0}, "on_each_pair's_order": {"agree": 1, "disagree": 0}, "mean_difference": 0.165, "mean_absolute_difference_as_percent_of_the_mean_size": 20.0, "mean_absolute_difference_in_changes_between_members_as_percent_of_their_mean_size": 4.9}, "ωB97M-V against r²SCAN+rVV10": {"on_each_member's_sign": {"agree": 2, "disagree": 0}, "on_each_pair's_order": {"agree": 1, "disagree": 0}, "mean_difference": -0.005, "mean_absolute_difference_as_percent_of_the_mean_size": 1.8, "mean_absolute_difference_in_changes_between_members_as_percent_of_their_mean_size": 2.9}, "CCSD(T) on a cluster against r²SCAN+rVV10": {"on_each_member's_sign": {"agree": 2, "disagree": 0}, "on_each_pair's_order": {"agree": 1, "disagree": 0}, "mean_difference": 0.06, "mean_absolute_difference_as_percent_of_the_mean_size": 7.3, "mean_absolute_difference_in_changes_between_members_as_percent_of_their_mean_size": 5.8}, "RPBE against r²SCAN+rVV10": {"on_each_member's_sign": {"agree": 1, "disagree": 1}, "on_each_pair's_order": {"agree": 1, "disagree": 0}, "mean_difference": 0.535, "mean_absolute_difference_as_percent_of_the_mean_size": 64.8, "mean_absolute_difference_in_changes_between_members_as_percent_of_their_mean_size": 8.7}}}]}